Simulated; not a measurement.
{"material": "amorphous Si₆₂Zr₂₃B₁₅ oxide", "nominal_atomic_percent": {"B": 5.13, "O": 65.81, "Si": 21.2, "Zr": 7.86}, "how_its_cells_were_made": "The learned potential PET-MAD-S 1.6 cooled 6 melts of about 100 atoms (starting temperature 4200 to 4500 K) at 110 to 120 K/ps, with its pressure corrected to DFT's, to 45% of their starting temperature, and then to 300 K in a few ps. VASP, in r²SCAN+rVV10 without spin, then relaxed each glass's atoms and volume at 0 K. Springs kept the hot anions from pairing. So fast a quench leaves more disorder than a real glass has, and the composition may really crystallise or unmix.", "cell": "Number 3 of 6. One cell's values scatter about the glass's.", "atoms_in_the_cell": {"B": 6, "O": 67, "Si": 21, "Zr": 8}, "structure": {"method": "A learned potential's quench, last relaxed in r²SCAN+rVV10 by our DFT code.", "cubic_cell_side_angstrom": 11.078, "positions_angstrom": {"B": [[1.33, 6.12, 0.42], [5.32, 2.96, 6.47], [7.49, 3.76, 5.85], [8.94, 8.13, 3.79], [11.04, 0.48, 7.75], [4.33, 4.03, 0.19]], "O": [[4.38, 7.24, 10.5], [5.86, 3.04, 3.3], [7.93, 4.31, 2.35], [9.36, 8.54, 5.1], [5.94, 7.35, 8.61], [1.94, 8.06, 3.65], [8.79, 9.51, 7.55], [6.19, 3.97, 6.19], [7.27, 8.56, 10.3], [5.53, 11.05, 7.59], [2.23, 5.58, 1.3], [10.75, 6.26, 7.2], [5.97, 7.68, 1.03], [6.89, 2.32, 0.99], [4.93, 8.03, 4.16], [5.07, 4.74, 1.07], [7.9, 2.44, 5.76], [5.99, 10.01, 2.72], [11.0, 3.07, 10.06], [5.83, 5.67, 3.73], [3.17, 3.35, 3.43], [6.8, 5.85, 10.42], [0.01, 4.27, 2.67], [6.91, 8.84, 5.77], [10.96, 3.89, 5.76], [3.15, 10.98, 6.42], [0.07, 6.41, 0.7], [3.87, 4.6, 10.08], [3.41, 6.56, 8.23], [1.84, 6.35, 10.16], [10.18, 1.57, 4.74], [10.84, 0.12, 9.07], [5.15, 6.43, 6.26], [8.5, 4.11, 8.88], [0.15, 8.49, 8.96], [8.89, 1.88, 10.51], [9.51, 6.77, 3.62], [5.23, 10.36, 5.02], [10.64, 1.74, 7.35], [8.08, 1.69, 3.25], [10.42, 0.34, 1.26], [0.89, 5.95, 4.54], [5.21, 2.56, 7.77], [1.91, 7.72, 6.31], [4.26, 1.01, 3.25], [8.31, 4.81, 5.62], [6.55, 1.26, 9.65], [2.04, 1.01, 0.13], [4.01, 2.73, 0.44], [9.02, 6.74, 9.24], [8.28, 6.86, 1.34], [9.4, 9.19, 2.68], [7.61, 10.87, 0.58], [7.47, 8.26, 3.46], [9.11, 4.64, 11.05], [1.51, 1.77, 5.6], [4.6, 0.22, 0.78], [3.29, 6.06, 4.5], [9.69, 9.16, 0.23], [4.54, 2.41, 5.49], [3.36, 9.82, 2.46], [3.96, 1.02, 9.46], [0.86, 9.46, 1.88], [8.28, 10.96, 5.28], [4.31, 8.8, 7.1], [1.53, 10.54, 4.3], [0.61, 10.73, 6.85]], "Si": [[3.63, 1.24, 11.02], [8.59, 1.38, 4.76], [3.47, 6.13, 9.84], [8.26, 5.48, 9.82], [6.06, 7.41, 10.3], [9.42, 3.35, 10.02], [4.45, 2.48, 3.86], [0.0, 2.31, 5.86], [6.13, 9.13, 4.28], [2.02, 7.06, 4.88], [7.42, 1.22, 11.0], [1.92, 9.55, 3.09], [10.41, 9.82, 1.55], [4.6, 10.82, 2.34], [1.73, 0.16, 5.75], [4.88, 6.52, 4.68], [5.32, 1.19, 8.61], [4.6, 10.28, 6.49], [7.22, 2.83, 2.49], [8.37, 9.49, 6.0], [4.77, 7.34, 7.53]], "Zr": [[7.59, 8.97, 1.32], [9.26, 8.7, 9.33], [6.45, 5.88, 1.88], [1.85, 4.74, 3.09], [9.71, 5.58, 1.88], [1.12, 7.15, 8.08], [0.14, 1.15, 10.72], [10.07, 5.65, 5.47]]}}, "density": {"method": "The volume that VASP's r²SCAN+rVV10 gave after the learned potential's quench.", "known_error": "It was 4% from the measured density (root mean square) in 45 oxide glasses and dense films.", "g_per_cm3": 3.0}, "thermal_conductivity": {"method": "Calculated by the harmonic theory of Allen and Feldman, in r²SCAN+rVV10 without spin, by our plane-wave PAW DFT code. That relaxed the cell's atoms again at its volume, to 0.003 eV/Å, and found its force constants by perturbation theory, at 500 eV and Γ. They were interpolated to 4×4×4 wavevectors, with the long-ranged forces of the Born charges. A mode's diffusivity sums its couplings to the others by the heat flux, and we gave that sum's delta function a Gaussian's standard deviation of 1.5 meV, which is four spacings of the lower half of the modes. The modes have Bose–Einstein statistics, and the structure is frozen at every temperature. Anharmonicity, the long free paths of sound waves, any electrons' heat and a film's interfaces are left out.", "known_error": "It usually reads low, and it failed its check on films. For about 55 bulk oxide glasses at room temperature, it gave a median 0.8 of the measured value, and 0.65 to 1.1 for eight in ten. About a quarter of those were measured as diffusivities, which we multiplied by our own heat capacities. For 19 oxide and nitride films the median was 0.8 too, but that range was 0.5 to 1.6, and it predicted the changes between one laboratory's films no better than assuming none. In–Zn and In–Ga–Zn oxides read 0.45 to 0.75, and no oxide of Hf or Zr could be checked. Other temperatures are nearly unchecked, and the cold values can be much lower still, as Si₃N₄'s was at 100 K.", "at_300_k_w_per_m_k": 0.784, "along_x_y_and_z_at_300_k_w_per_m_k": [0.736, 0.791, 0.824], "by_temperature_w_per_m_k": {"100 K": 0.414, "150 K": 0.559, "200 K": 0.658, "250 K": 0.729, "300 K": 0.784, "400 K": 0.859, "500 K": 0.907, "600 K": 0.939}}, "dielectric_response": {"method": "Perturbation theory in r²SCAN+rVV10 by our DFT code, on a shifted 2×2×2 mesh, with the ions' part from the harmonic modes at Γ. One soft mode can dominate that part in a cell.", "known_error": "These weren't themselves checked against measurements. In 356 oxide cells both constants were a median 2% above those of a method in VASP, whose static constant erred by about 25% against measured oxides. That one was 1.6 to 1.8 times too high for five of nine films with much La or Zr, and only 0.4 to 0.6 of the four highest measured constants, those of Nb₂O₅, SrTa₂O₆, LaLuO₃ and a bismuth borate.", "electronic_dielectric_constant": 2.72, "static_dielectric_constant": 6.49, "mean_born_charges_e": {"B": 2.46, "O": -1.83, "Si": 3.44, "Zr": 4.49}}, "run_times": ["r²SCAN+rVV10 relaxation, perturbation theory with a field and Allen–Feldman sums in our DFT code (102 atoms): 436 s on 16 vCPUs (AMD EPYC)."]}